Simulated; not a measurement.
{"formula": "AgBiF4", "space_group": "P4/mmm", "property": "large polarons", "method": {"name": "r²SCAN, by Fröhlich's model and Feynman's solution of it, from the band masses, the Born charges and the vibrations at Γ", "program": "dft", "known_error": "In our tests on six simple semiconductors and halides, the electrons' coupling lay within 20% of the value that follows from measurements in five (listed by Devreese, arXiv:cond-mat/0004497) and was half of it in CuCl (whose measured phonon we took from memory), and holes, edges of d or f bands and compounds of Pb, Bi or Po weren't tested."}, "notes": ["Spin–orbit coupling is left out. Where an edge is made of the levels of Bi, other than s levels, it can change that carrier's mass severalfold, and the other values change with the mass.", "Masses are in electron masses, at the polar phonons' energy from each band edge, and α is the Fröhlich coupling. The model leaves out short-range forces, which can trap a carrier whatever its α.", "The remaining notes are on the crystal's structure and ground state.", "r²SCAN puts Cu's and Ag's filled d levels too high, so such a compound's gap is typically 1 to 2 eV too narrow, and can close.", "With spin–orbit coupling a gap in r²SCAN is usually too narrow, so it needn't be nearer the real one than the gap without."], "caution": "Some of these results are doubtful; see the notes after them.", "structure": {"cell": {"a": 3.957, "c": 5.816}, "sites": [["Ag", "1a", 0, 0, 0], ["Bi", "1d", 0.5, 0.5, 0.5], ["F", "4i", 0, 0.5, 0.2734]], "relaxed_in": "r²SCAN", "starting_structure": "a calculated one, made by putting other elements into a structure from the Materials Project or the Crystallography Open Database and relaxing it with the learned potential PET-OMat"}, "values": {"electron_frohlich_coupling": 3.89, "electron_polaron_binding_meV": 167, "electron_polaron_mass_m_e": 1.3, "hole_frohlich_coupling": 17.3, "hole_polaron_binding_meV": null, "hole_polaron_mass_m_e": null, "mean_longitudinal_polar_phonon_meV": 41}, "ground_state": {"method": "r²SCAN", "program": "dft", "energy_above_hull_meV_per_atom": 19, "magnetic_order": "none"}, "notes_on_the_results": {"notes": ["ε∞ is 3.14 and ε₀ is 52.9, and 1/ε∞ − 1/ε₀, as a mean over directions, is 0.294. The longitudinal polar modes that screen most lie between 26 and 46 meV.", "Electrons, at Z: the conductivity mass is 0.51, and α uses ⟨√m⟩² = 0.51. Summed over the polar modes, α is 3.89, and with a mean phonon of 40 meV the length √(ħ/2mω) is 13.6 Å. The polaron is bound by 167 meV, and its mass is 1.3.", "Holes, at Γ: the conductivity mass is 11, and α uses ⟨√m⟩² = 10, over 2 bands. Summed over the polar modes, α is 17.28, and with a mean phonon of 41 meV the length √(ħ/2mω) is 3.0 Å. The polaron is bound by 1430 meV, and its mass is 47000. With the band's anisotropy, the coupling is taken to add to the polaron's mass as α = 22.11 would in a round band. The bands' mixing, which is left out, would make the polaron heavier. By direction and band, the masses run from about 3.4 to 100 or more, so one mass stands for them only roughly. The polaron's binding and mass count as no value, since so strongly coupled a carrier may well trap itself and hop, which a large polaron's model doesn't describe."]}, "run_times": {"this_property": ["r²SCAN DFPT Γ-point phonons, permittivity and Born charges with their ground state (6 atoms, 150 k-points, further k-points of its own for the field's response): 51 s on 4 vCPUs (Intel Xeon).", "r²SCAN single point with band energies, 2 runs (6 atoms, 96 k-points, bands at 49 k-points): 7 to 11 s each on 4 vCPUs (Intel Xeon).", "Together these used 4.6 vCPU-minutes."]}}